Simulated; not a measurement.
{"subject": "A step of wet etching: the Si–O bond of Si(CH₃)₂(OH)–OSi(OH)₃, attacked in water by HF with H₃O⁺, with 3 further water molecules", "context": "The cluster is a free molecule that stands for one site of a low-k organosilicate, with no lattice to hold it. The etchant is met in acidified HF. Clusters and etchants are crossed systematically, so this needn't be a workable etch, and one step's rate isn't a film's etch rate.", "cluster_smiles": "C[Si:1](C)(O)[O:2][Si](O)(O)O", "etchant_smiles": "[FH:3].[OH3+]", "numbered_atoms": "1 is the centre, 2 leaves it, and 3 or an atom like it attacks. Protons on N, O, S and halogens are free to move, so the names are of the starting forms.", "total_charge": 1, "method": {"search": "A learned potential (OrbMol-v2), with a correction for the solvent that we fitted to DFT, searched at random for the complexes, intermediates and saddles, with protons passing directly or by way of the other molecules. It kept only paths on which the named etchant breaks the named bond, though a water may bind the centre too, and which leave the cluster's other bonds whole. So an attack by another of the molecules, on another bond or on a capping group may be faster. Most of that search ran on a quicker network that we taught to copy the potential, which then refined the lowest. All structures are closed shells, so no path by way of radicals, or of the solid's own electrons and holes, was searched.", "structures_and_vibrations": "B3LYP-D4 in PySCF, in a C-PCM continuum of water with SMD's radii (but at least 2 Å for metals), then converged the lowest candidates, followed each saddle downhill to both its ends by relaxations in short steps, and gave the vibrations, by differences of its forces. Its basis is def2-SVP on H to F, and def2-TZVP on heavier atoms without the main groups' f functions, with diffuse functions on N, chalcogens and halogens. Every structure, vibration and energy here is from DFT or beyond. ", "energies": "Final energies are single points by PySCF, in the def2-TZVPD basis with density fitting, in SMD's continuum of water at 25 °C, with SMD18's radii for Br and I and at least 2 Å for each metal. Elements past Kr have def2's scalar-relativistic core potentials, and there is no other relativity, no spin–orbit coupling and no counterpoise correction. The second continuum is C-PCM, with 1.2 times the van der Waals radii (1.32 Å for H, and at least 2.4 Å for metals) and no surface tensions. The values in a vacuum are on the same structures. There most ions with two or more negative charges don't bind their last electrons, which only the basis holds in. CCSD(T) is a composite estimate of its basis limit in a vacuum, with ωB97M-V's solvation energy added: Hartree–Fock in quadruple zeta, MP2's correlation extrapolated from triple and quadruple zeta (both by PySCF), and Psi4's DLPNO-CCSD(T) less its local MP2 in triple zeta, with its normal cut-offs, but for a tight one on pairs and looser ones on triples. The bases are jun-cc-pV(n+d)Z for H, B to F and Al to Cl, cc-pwCVnZ for the d block, and aug-cc-pwCVnZ less its highest diffuse shell for the heavier p block, with core potentials from Cu on. The d block's outer cores and the heavier p block's d shells are correlated, and other cores are frozen. On 14 small reactions of ours, the local approximation was 0.014 eV (0.6% of their mean size) from canonical CCSD(T) on average, and at most 0.04 eV (3%), and bound every complex a little too weakly.", "charges_and_bond_orders": "Charges, Wiberg's bond orders (both in intrinsic atomic orbitals) and frontier levels are ωB97M-V's in SMD. Atoms are numbered by their lines in that point's own structure, and angles are in degrees.", "free_energies": "A free energy adds to each method's energy the zero-point and thermal terms of a rigid rotor and harmonic oscillator, with Grimme's free-rotor entropy for soft modes, at 1 mol/L. Each state is the lowest arrangement that was found for it, with no symmetry number or entropy of conformers, so values are for one bond. Changes of conformer and of hydrogen bonds, the moves of protons away from an intermediate's centre or within the reactants' and products' complexes, and a metal's uptake of water are all taken to be fast.", "barriers_and_rates": "The barrier is the largest rise in free energy along the path, from the separate reactants, their complex, or any intermediate that is reached before that rise's top. B3LYP-D4, with estimated thermal terms, judges which minima off the path are so reached. But where such a minimum seemed deep enough to raise the barrier, and its way in lay within about 30 kJ/mol of that top, ωB97M-V at 25 °C settles it for all methods. Every method's barrier is along the path that is lowest by ωB97M-V, which needn't be its own lowest. Rates are Eyring's, with no tunnelling or recrossing. The continuum is that of pure water at 25 °C at every temperature, which is a rough stand-in for a hot or concentrated bath, and its own entropy is counted in the energy. Bringing molecules together costs a gas's entropy here, so a barrier from the separate reactants probably grows too fast with temperature, by roughly 15 kJ/mol in 100 K, and these rates give no reliable activation energy."}, "known_errors": "These calculations missed their check against measurements, in every method. On 31 measured rates of molecules in water, ωB97M-V's barriers are 13 kJ/mol (17%) off on average, which is over a hundredfold in rate. It orders 49 of 53 clearly different pairs of molecules' rates rightly, but its differences are about as far off as the measured ones are large. Against 19 etch rates of Si, Ge and their compounds, each taken as one site's barrier, it's 27 kJ/mol (30%) off, and orders only 16 of 21 clear pairs rightly, so it doesn't predict selectivities. Its 22 activation energies are 30 kJ/mol (51%) too low on average. No molecule tested an oxidation, fluoride's attack on Si, or any bond of Si or Ge but Si–O, and nothing tested HfO₂, ZrO₂, a low-k film or any III–V compound but AlN. For Si–O bonds, ωB97M-V's barriers are 13 kJ/mol (19%) too high on average for four methylsiloxanes with H₃O⁺ and OH⁻, but 30 (30%) too low against six etch rates of silica. In our own tests, three new searches in place of the one, with an earlier and less thorough way of following them up, moved 102 barriers by 4 kJ/mol (6%) on average, 13 of them by over 10, and by at most 26. Converging and vibrating the structures again in a triple-zeta basis on every atom moved 21 smaller cases' barriers by 1.2 kJ/mol (1.4%) on average, and by at most 4. The forces leave out the grid's response. Adding it, on a finer grid, moved 34 structures' free energies by 0.3 kJ/mol on average (0.4% of a typical barrier), and by at most 3.", "separate_reactants": {"about": "The zero of every level is the cluster alone at 1 mol/L, and the etchant together with its waters at 1 mol/L, each in the continuum. That leaves out the coming together of HF and H₃O⁺ from a dilute bath, whose free energy is +21 kJ/mol by ωB97M-V at 1 mol/L, from three waters round each.", "cluster": {"centre": "Si2", "centre's_charge": 1.74, "centre's_neighbours": [{"atoms": "Si2–O5", "group": "O(Si), which leaves", "length_ang": 1.662, "bond_order": 0.69, "charge": -1.02, "hydrogen_bonds_accepted": 0}, {"atoms": "Si2–C1", "group": "CH₃", "length_ang": 1.854, "bond_order": 0.81, "charge": -0.94, "angle_from_the_leaving_atom": 108}, {"atoms": "Si2–C3", "group": "CH₃", "length_ang": 1.847, "bond_order": 0.83, "charge": -0.92, "angle_from_the_leaving_atom": 108}, {"atoms": "Si2–O4", "group": "OH", "length_ang": 1.663, "bond_order": 0.75, "charge": -0.91, "hydrogen_bonds_accepted": 0, "angle_from_the_leaving_atom": 109}], "highest_filled_eV": -10.476, "lowest_empty_eV": 0.601}, "etchant_with_its_waters": {"molecules": "HF + H₃O⁺ + 3 H₂O", "highest_filled_eV": -12.274, "imaginary_modes_counted_as_real_per_cm": ["30i"]}}, "mechanism": "direct: no adduct of the new group was found to lie on the path", "lowest_path_found": [{"point": "the reactants' complex", "molecules": "Si₂C₂H₁₀O₅ + F⁻ + 2 H₃O⁺ + 2 H₂O", "free_energy_at_25_C_kJ_per_mol": {"ωB97M-V": 13.2, "PBE0-D3(BJ)": 5.3, "r²SCAN-D4": 6.1, "LC-ωPBE-D3(BJ)": 13.5, "ωB97M-V in C-PCM": 11.5}, "energy_without_thermal_terms_by_ωB97M-V_kJ_per_mol": -61.8, "centre": "Si2", "centre's_charge": 1.73, "centre's_neighbours": [{"atoms": "Si2–O5", "group": "O(Si), which leaves", "length_ang": 1.662, "bond_order": 0.69, "charge": -1.01, "hydrogen_bonds_accepted": 0}, {"atoms": "Si2–C1", "group": "CH₃", "length_ang": 1.848, "bond_order": 0.83, "charge": -0.93, "angle_from_the_leaving_atom": 108}, {"atoms": "Si2–C3", "group": "CH₃", "length_ang": 1.845, "bond_order": 0.84, "charge": -0.92, "angle_from_the_leaving_atom": 109}, {"atoms": "Si2–O4", "group": "OH", "length_ang": 1.675, "bond_order": 0.71, "charge": -0.86, "hydrogen_bonds_accepted": 1, "angle_from_the_leaving_atom": 107}]}, {"point": "saddle 1", "what": "Between the two ends of its descents, Si2–F10 forms, Si2–O5 breaks, H29 moves from O12 to O5, H31 moves from O13 to O12 and H33 moves from F10 to O14.", "unstable_mode_per_cm": "352i", "that_mode_mostly_changes": ["O5–H29", "O12–H29"], "free_energy_at_25_C_kJ_per_mol": {"ωB97M-V": 71.3, "PBE0-D3(BJ)": 78.1, "r²SCAN-D4": 71.2, "LC-ωPBE-D3(BJ)": 76.1, "ωB97M-V in C-PCM": 82.2}, "energy_without_thermal_terms_by_ωB97M-V_kJ_per_mol": 8.8, "centre": "Si2", "centre's_charge": 1.69, "centre's_neighbours": [{"atoms": "Si2–O5", "group": "O(Si), which leaves", "length_ang": 1.878, "bond_order": 0.42, "charge": -0.95, "hydrogen_bonds_accepted": 1}, {"atoms": "Si2–C1", "group": "CH₃", "length_ang": 1.871, "bond_order": 0.81, "charge": -0.91, "angle_from_the_leaving_atom": 94}, {"atoms": "Si2–C3", "group": "CH₃", "length_ang": 1.87, "bond_order": 0.81, "charge": -0.9, "angle_from_the_leaving_atom": 92}, {"atoms": "Si2–O4", "group": "OH", "length_ang": 1.685, "bond_order": 0.72, "charge": -0.88, "hydrogen_bonds_accepted": 0, "angle_from_the_leaving_atom": 86}, {"atoms": "Si2–F10", "group": "F", "length_ang": 1.891, "bond_order": 0.35, "charge": -0.6, "hydrogen_bonds_accepted": 1, "angle_from_the_leaving_atom": 174}], "other_changing_bonds": [{"atoms": "O5–H29", "length_ang": 1.281, "bond_order": 0.34}, {"atoms": "F10–H33", "length_ang": 1.409, "bond_order": 0.2}, {"atoms": "O12–H29", "length_ang": 1.145, "bond_order": 0.48}, {"atoms": "O12–H31", "length_ang": 1.025, "bond_order": 0.66}, {"atoms": "O13–H31", "length_ang": 1.554, "bond_order": 0.18}, {"atoms": "O14–H33", "length_ang": 1.043, "bond_order": 0.61}]}, {"point": "the products' complex", "molecules": "SiC₂H₇OF + SiH₄O₄ + H₃O⁺ + 3 H₂O", "free_energy_at_25_C_kJ_per_mol": {"ωB97M-V": 2.6, "PBE0-D3(BJ)": 1.7, "r²SCAN-D4": 2.6, "LC-ωPBE-D3(BJ)": 9.3, "ωB97M-V in C-PCM": 5.7}, "energy_without_thermal_terms_by_ωB97M-V_kJ_per_mol": -71.7, "centre": "Si2", "centre's_charge": 1.79, "centre's_neighbours": [{"atoms": "Si2–O5", "group": "OH(Si), which leaves", "length_ang": 4.136, "bond_order": 0, "charge": -0.93, "hydrogen_bonds_accepted": 0}, {"atoms": "Si2–C1", "group": "CH₃", "length_ang": 1.843, "bond_order": 0.83, "charge": -0.93}, {"atoms": "Si2–C3", "group": "CH₃", "length_ang": 1.844, "bond_order": 0.83, "charge": -0.94}, {"atoms": "Si2–O4", "group": "OH", "length_ang": 1.658, "bond_order": 0.73, "charge": -0.87, "hydrogen_bonds_accepted": 1}, {"atoms": "Si2–F10", "group": "F", "length_ang": 1.637, "bond_order": 0.61, "charge": -0.59, "hydrogen_bonds_accepted": 0}]}], "barrier": {"at_25_C_kJ_per_mol": {"ωB97M-V": 71.3, "PBE0-D3(BJ)": 78.1, "r²SCAN-D4": 71.2, "LC-ωPBE-D3(BJ)": 76.1, "ωB97M-V in C-PCM": 82.2}, "range_over_the_methods_kJ_per_mol": 11.0, "that_range_as_percent_of_ωB97M-V's_barrier": 15, "by_ωB97M-V_it_runs": "from the separate reactants to saddle 1", "its_parts_by_ωB97M-V_kJ_per_mol": {"energy_in_a_vacuum": 21.3, "the_continuum": -12.5, "zero_point_energy": 8.5, "thermal_enthalpy": 0.2, "minus_T_times_entropy": 53.8}, "the_same_rise_by_the_structures'_B3LYP-D4_kJ_per_mol": 86.9}, "rates": [{"celsius": 25, "barrier_by_ωB97M-V_kJ_per_mol": 71.3, "log10_of_the_rate_per_second_with_1_mol_per_L_of_etchant_with_its_parts_together": {"ωB97M-V": 0.3, "PBE0-D3(BJ)": -0.9, "r²SCAN-D4": 0.3, "LC-ωPBE-D3(BJ)": -0.5, "ωB97M-V in C-PCM": -1.6}}, {"celsius": 80, "barrier_by_ωB97M-V_kJ_per_mol": 81.7, "log10_of_the_rate_per_second_with_1_mol_per_L_of_etchant_with_its_parts_together": {"ωB97M-V": 0.8, "PBE0-D3(BJ)": -0.2, "r²SCAN-D4": 0.8, "LC-ωPBE-D3(BJ)": 0.1, "ωB97M-V in C-PCM": -0.8}}], "another_path": {"mechanism": "associative: the centre takes a new group, and the bond breaks afterwards", "points": ["the reactants' complex", {"point": "saddle 2", "what": "Between the two ends of its descents, Si2–F10 forms, H25 moves from F10 to O12 and H33 moves from O11 to O14.", "unstable_mode_per_cm": "128i", "that_mode_mostly_changes": ["Si2–F10", "F10–H25"], "free_energy_at_25_C_kJ_per_mol": {"ωB97M-V": 83.2, "PBE0-D3(BJ)": 88.9, "r²SCAN-D4": 81.2, "LC-ωPBE-D3(BJ)": 89.0, "ωB97M-V in C-PCM": 89.8}, "energy_without_thermal_terms_by_ωB97M-V_kJ_per_mol": 11.8, "centre": "Si2", "centre's_charge": 1.68, "centre's_neighbours": [{"atoms": "Si2–O5", "group": "O(Si), which leaves", "length_ang": 1.821, "bond_order": 0.48, "charge": -0.98, "hydrogen_bonds_accepted": 1}, {"atoms": "Si2–C1", "group": "CH₃", "length_ang": 1.871, "bond_order": 0.81, "charge": -0.91, "angle_from_the_leaving_atom": 95}, {"atoms": "Si2–C3", "group": "CH₃", "length_ang": 1.86, "bond_order": 0.82, "charge": -0.91, "angle_from_the_leaving_atom": 97}, {"atoms": "Si2–O4", "group": "OH", "length_ang": 1.686, "bond_order": 0.72, "charge": -0.88, "hydrogen_bonds_accepted": 0, "angle_from_the_leaving_atom": 89}, {"atoms": "Si2–F10", "group": "F", "length_ang": 2.045, "bond_order": 0.28, "charge": -0.62, "hydrogen_bonds_accepted": 1, "angle_from_the_leaving_atom": 170}], "other_changing_bonds": [{"atoms": "F10–H25", "length_ang": 1.338, "bond_order": 0.25}, {"atoms": "O11–H33", "length_ang": 1.442, "bond_order": 0.24}, {"atoms": "O12–H25", "length_ang": 1.073, "bond_order": 0.57}, {"atoms": "O14–H33", "length_ang": 1.058, "bond_order": 0.59}], "other_imaginary_modes_counted_as_real_per_cm": ["18i"]}, {"point": "intermediate 1", "what": "an adduct", "molecules": "Si₂C₂H₁₀O₅F⁻ + 2 H₃O⁺ + 2 H₂O", "free_energy_at_25_C_kJ_per_mol": {"ωB97M-V": 74.7, "PBE0-D3(BJ)": 77.9, "r²SCAN-D4": 73.8, "LC-ωPBE-D3(BJ)": 80.6, "ωB97M-V in C-PCM": 80.9}, "energy_without_thermal_terms_by_ωB97M-V_kJ_per_mol": -6.8, "centre": "Si2", "centre's_charge": 1.72, "centre's_neighbours": [{"atoms": "Si2–O5", "group": "O(Si), which leaves", "length_ang": 1.927, "bond_order": 0.39, "charge": -1.0, "hydrogen_bonds_accepted": 1}, {"atoms": "Si2–C1", "group": "CH₃", "length_ang": 1.874, "bond_order": 0.81, "charge": -0.91, "angle_from_the_leaving_atom": 89}, {"atoms": "Si2–C3", "group": "CH₃", "length_ang": 1.873, "bond_order": 0.8, "charge": -0.91, "angle_from_the_leaving_atom": 93}, {"atoms": "Si2–O4", "group": "OH", "length_ang": 1.728, "bond_order": 0.63, "charge": -0.82, "hydrogen_bonds_accepted": 1, "angle_from_the_leaving_atom": 83}, {"atoms": "Si2–F10", "group": "F", "length_ang": 1.757, "bond_order": 0.47, "charge": -0.67, "hydrogen_bonds_accepted": 0, "angle_from_the_leaving_atom": 170}]}, {"point": "saddle 3", "what": "Between the two ends of its descents, Si2–O5 breaks and H29 moves from O12 to O5.", "unstable_mode_per_cm": "448i", "that_mode_mostly_changes": ["O5–H29", "O12–H29"], "free_energy_at_25_C_kJ_per_mol": {"ωB97M-V": 69.4, "PBE0-D3(BJ)": 71.9, "r²SCAN-D4": 66.8, "LC-ωPBE-D3(BJ)": 75.7, "ωB97M-V in C-PCM": 68.9}, "energy_without_thermal_terms_by_ωB97M-V_kJ_per_mol": -4.5, "note": "By ωB97M-V, with the thermal terms, it lies under a neighbouring minimum, and so is no barrier from that side.", "centre": "Si2", "centre's_charge": 1.73, "centre's_neighbours": [{"atoms": "Si2–O5", "group": "O(Si), which leaves", "length_ang": 2.109, "bond_order": 0.28, "charge": -0.97, "hydrogen_bonds_accepted": 1}, {"atoms": "Si2–C1", "group": "CH₃", "length_ang": 1.866, "bond_order": 0.82, "charge": -0.91, "angle_from_the_leaving_atom": 85}, {"atoms": "Si2–C3", "group": "CH₃", "length_ang": 1.866, "bond_order": 0.81, "charge": -0.92, "angle_from_the_leaving_atom": 90}, {"atoms": "Si2–O4", "group": "OH", "length_ang": 1.711, "bond_order": 0.66, "charge": -0.82, "hydrogen_bonds_accepted": 1, "angle_from_the_leaving_atom": 81}, {"atoms": "Si2–F10", "group": "F", "length_ang": 1.715, "bond_order": 0.51, "charge": -0.65, "hydrogen_bonds_accepted": 0, "angle_from_the_leaving_atom": 171}], "other_changing_bonds": [{"atoms": "O5–H29", "length_ang": 1.276, "bond_order": 0.35}, {"atoms": "O12–H29", "length_ang": 1.154, "bond_order": 0.48}]}, "the products' complex"], "barrier_at_25_C_kJ_per_mol": {"ωB97M-V": 83.2, "PBE0-D3(BJ)": 88.9, "r²SCAN-D4": 81.2, "LC-ωPBE-D3(BJ)": 89.0, "ωB97M-V in C-PCM": 89.8}}, "net_reaction": {"about": "That bond's reaction with the neutral reagent, between separate molecules in the continuum with no explicit water, each at 1 mol/L but for water, which is pure. Against eight measured equilibria, ωB97M-V's net reactions are 28 kJ/mol (109%) too favourable for the four in which HF replaces a borate's OH, and 6 (47%) off on average for the rest. Against the NBS tables (Wagman et al., J. Phys. Chem. Ref. Data 11, Suppl. 2, 1982), ωB97M-V in SMD hydrates a lone HF 14 kJ/mol (43%) too weakly, and a water 4 kJ/mol (16%) too strongly, which by itself makes the side with HF too high.", "smiles": "C[Si](C)(O)O[Si](O)(O)O + F >> C[Si](C)(O)F + O[Si](O)(O)O", "free_energy_at_25_C_kJ_per_mol": {"ωB97M-V": -39.1, "PBE0-D3(BJ)": -37.1, "r²SCAN-D4": -41.9, "LC-ωPBE-D3(BJ)": -35.7, "CCSD(T)": -37.4, "ωB97M-V in C-PCM": -36.4}, "energy_without_thermal_terms_by_ωB97M-V_kJ_per_mol": -28.6}, "other_saddles_or_held_points": {"about": "These are the structures' own B3LYP-D4 energies, with no thermal terms, above the reactants' complex. None is on the paths above.", "list": [{"between": ["the reactants' complex", "a side reaction's product"], "is_a_saddle": true, "energy_kJ_per_mol": 59.8, "changing_bonds_ang": ["Si–O 1.85", "Si–F 2.21", "F–H 1.15", "O–H 1.20"]}, {"between": ["the reactants' complex", "an adduct"], "is_a_saddle": true, "energy_kJ_per_mol": 63.9, "changing_bonds_ang": ["Si–O 2.50"]}, {"between": ["an adduct", "a side reaction's product"], "is_a_saddle": true, "energy_kJ_per_mol": 74.0, "changing_bonds_ang": ["Si–O 2.63", "O–H 1.41", "O–H 1.07"]}, {"between": ["an adduct", "a side reaction's product"], "is_a_saddle": true, "energy_kJ_per_mol": 78.8, "changing_bonds_ang": ["Si–O 2.09", "O–H 1.22", "O–H 1.20"]}, {"between": ["the products' complex", "an adduct"], "is_a_saddle": true, "energy_kJ_per_mol": 79.1, "changing_bonds_ang": ["Si–O 2.23", "O–H 1.03", "O–H 1.55"]}, {"between": ["intermediate 1", "an adduct"], "is_a_saddle": true, "energy_kJ_per_mol": 79.9, "changing_bonds_ang": ["O–H 1.17", "O–H 1.24"]}, {"between": ["the products' complex", "an adduct"], "is_a_saddle": true, "energy_kJ_per_mol": 84.5, "changing_bonds_ang": ["Si–O 1.96", "O–H 1.11", "O–H 1.21", "O–H 1.22", "O–H 1.34"]}, {"between": ["an adduct", "an adduct"], "is_a_saddle": true, "energy_kJ_per_mol": 87.2, "changing_bonds_ang": ["O–H 1.26", "O–H 1.16"]}, {"between": ["the products' complex", "an adduct"], "is_a_saddle": true, "energy_kJ_per_mol": 109.1, "changing_bonds_ang": ["Si–O 2.26"]}, {"between": ["the reactants' complex", "an adduct"], "is_a_saddle": false, "energy_kJ_per_mol": 110.6, "changing_bonds_ang": ["Si–F 1.77"]}, {"between": ["the reactants' complex", "an adduct"], "is_a_saddle": true, "energy_kJ_per_mol": 118.9, "changing_bonds_ang": ["Si–F 1.89", "O–H 1.14", "F–H 1.42", "O–H 1.04", "O–H 1.30"]}]}, "starts_in_the_search": 29313, "series": ["Si–OSi(OH)₃, with OH or CH₃ on the centre, in which what changes is the number of CH₃ groups on the centre", "Si(CH₃)₂(OH)–OSi(OH)₃ with each etchant"], "structures_ang": {"the separate cluster": ["C -1.664 -0.910 -0.909", "Si -0.619 0.606 -0.690", "C -1.565 2.160 -0.373", "O 0.305 0.890 -2.043", "O 0.395 0.354 0.603", "Si 1.507 -0.629 1.241", "O 2.717 0.199 1.962", "O 0.925 -1.511 2.490", "O 2.026 -1.560 -0.007", "H -2.238 -1.118 0.008", "H -1.037 -1.790 -1.127", "H -2.376 -0.781 -1.740", "H -0.884 3.019 -0.255", "H -2.253 2.375 -1.207", "H -2.163 2.066 0.548", "H 0.799 0.147 -2.421", "H 3.251 0.804 1.426", "H 0.165 -2.091 2.334", "H 2.707 -2.229 0.160"], "the reactants' complex": ["C 0.771 -3.318 0.288", "Si 0.913 -1.607 -0.395", "C 2.106 -1.395 -1.787", "O -0.574 -1.087 -0.967", "O 1.354 -0.585 0.840", "Si 0.824 0.517 1.893", "O 0.134 1.792 1.124", "O -0.419 -0.044 2.812", "O 2.130 0.920 2.783", "F -2.700 2.208 -1.741", "O -2.466 -0.816 1.031", "O -2.480 1.777 0.599", "O -0.676 1.058 -2.416", "O 1.261 2.432 -1.259", "H 1.734 -3.646 0.713", "H 0.482 -4.031 -0.502", "H 0.011 -3.358 1.085", "H 3.123 -1.672 -1.465", "H 2.126 -0.347 -2.126", "H 1.830 -2.033 -2.642", "H -1.334 -1.091 -0.336", "H 0.572 2.105 0.291", "H -0.224 -0.666 3.530", "H 2.047 1.603 3.466", "H -1.569 1.566 -2.167", "H -1.908 -0.765 1.837", "H -2.659 0.796 0.736", "H -3.217 -1.392 1.243", "H -2.605 1.990 -0.457", "H -1.504 1.876 0.815", "H 0.083 1.613 -2.058", "H -0.663 0.194 -1.876", "H 1.356 3.369 -1.497", "H 2.140 2.038 -1.392"], "saddle 1": ["C -0.276 0.938 -1.454", "Si 0.954 -0.022 -0.423", "C 0.462 -1.530 0.568", "O 2.573 0.447 -0.433", "O 0.761 1.093 1.076", "Si 1.938 1.963 1.812", "O 2.534 3.112 0.802", "O 3.094 1.000 2.462", "O 1.338 2.733 3.123", "F 1.350 -1.081 -1.939", "O -2.330 -2.354 -1.054", "O -1.491 1.065 1.978", "O -3.145 0.002 0.309", "O -0.518 -2.370 -2.863", "H -0.900 1.612 -0.853", "H 0.278 1.550 -2.186", "H -0.934 0.266 -2.025", "H 1.219 -1.704 1.350", "H -0.495 -1.351 1.082", "H 0.370 -2.444 -0.035", "H 3.112 0.061 -1.136", "H 2.797 2.779 -0.072", "H 3.496 0.368 1.846", "H 0.743 3.487 2.994", "H -0.237 -3.288 -3.034", "H -2.810 -0.782 -0.180", "H -2.031 -2.920 -0.322", "H -3.153 -2.762 -1.371", "H -0.427 1.099 1.555", "H -1.798 1.975 2.132", "H -2.132 0.642 1.300", "H -3.379 0.646 -0.378", "H 0.297 -1.840 -2.487", "H -1.259 -2.390 -2.143"], "the products' complex": ["C -1.816 -1.853 -2.539", "Si -0.168 -2.081 -1.747", "C 1.291 -1.433 -2.672", "O -0.241 -1.451 -0.215", "O 1.132 1.770 -0.980", "Si 1.729 1.590 0.521", "O 1.645 -0.002 0.942", "O 0.974 2.496 1.650", "O 3.276 2.098 0.364", "F 0.060 -3.689 -1.546", "O -2.054 0.144 0.636", "O -1.614 1.871 -1.262", "O -1.049 1.040 2.826", "O 0.968 -0.669 3.482", "H -2.619 -2.258 -1.901", "H -1.857 -2.360 -3.516", "H -2.011 -0.780 -2.698", "H 1.163 -0.359 -2.877", "H 2.218 -1.566 -2.092", "H 1.401 -1.959 -3.634", "H 0.555 -0.992 0.176", "H 1.509 -0.244 1.893", "H 0.192 2.110 2.107", "H 3.875 2.002 1.119", "H 0.156 1.799 -1.110", "H -1.704 0.508 1.528", "H -1.386 -0.567 0.325", "H -1.972 0.880 -0.056", "H -1.987 2.766 -1.199", "H -1.936 1.513 -2.107", "H -0.438 0.367 3.218", "H -1.646 1.330 3.533", "H 0.803 -1.617 3.615", "H 1.548 -0.404 4.214"], "saddle 2": ["C -0.238 -0.810 1.749", "Si -1.164 -0.468 0.160", "C -1.962 -1.890 -0.736", "O -1.584 1.088 -0.333", "O 0.328 -0.348 -0.876", "Si 1.157 1.032 -1.110", "O 0.393 2.098 -2.085", "O 1.431 1.816 0.318", "O 2.579 0.620 -1.825", "F -2.814 -0.256 1.349", "O 3.405 -1.876 -2.569", "O -2.437 1.538 2.912", "O -0.555 2.974 1.985", "O 1.149 -2.567 -1.768", "H -0.841 -1.398 2.455", "H 0.037 0.133 2.246", "H 0.693 -1.355 1.534", "H -2.984 -2.087 -0.385", "H -1.991 -1.691 -1.819", "H -1.366 -2.806 -0.584", "H -2.405 1.435 0.043", "H -0.542 2.211 -1.833", "H 1.976 1.367 0.982", "H 3.201 1.326 -2.062", "H -2.623 0.719 2.245", "H 0.790 -1.655 -1.412", "H 4.128 -2.207 -2.012", "H 3.278 -0.929 -2.316", "H -2.176 1.175 3.777", "H -1.639 2.102 2.551", "H -0.022 3.391 2.680", "H 0.091 2.535 1.385", "H 2.124 -2.375 -2.134", "H 0.586 -2.843 -2.513"], "intermediate 1": ["C 2.844 -0.725 -0.075", "Si 1.318 -1.486 -0.853", "C 1.007 -1.421 -2.699", "O 0.070 -2.158 0.136", "O 0.378 0.165 -0.529", "Si -0.469 1.283 -1.318", "O -0.447 2.731 -0.570", "O 0.007 1.665 -2.837", "O -2.013 0.657 -1.370", "F 2.028 -3.093 -0.897", "O -2.194 -0.370 2.683", "O 0.237 0.414 1.986", "O -2.281 -1.374 0.236", "O 0.321 3.010 2.104", "H 3.010 0.296 -0.452", "H 3.746 -1.327 -0.258", "H 2.707 -0.647 1.016", "H -0.067 -1.313 -2.922", "H 1.365 -2.331 -3.201", "H 1.528 -0.560 -3.146", "H -1.280 -1.740 0.185", "H -0.202 2.832 0.375", "H -0.107 1.011 -3.542", "H -2.739 1.164 -1.765", "H -0.296 3.451 2.711", "H -0.674 0.122 2.296", "H -2.253 -1.019 3.404", "H -2.810 0.344 2.919", "H 0.290 0.286 0.944", "H 0.307 1.409 2.153", "H -2.311 -0.586 -0.396", "H -2.379 -1.005 1.163", "H 0.172 -3.114 0.264", "H 1.184 3.431 2.254"], "saddle 3": ["C -1.896 -2.030 1.016", "Si -2.065 -0.766 -0.346", "C -2.949 0.856 -0.083", "O -1.060 -0.866 -1.727", "O -0.303 0.071 0.457", "Si 0.152 1.515 0.994", "O 1.569 1.321 1.808", "O 0.362 2.432 -0.374", "O -0.838 2.281 2.043", "F -3.331 -1.565 -1.183", "O 2.851 -1.103 2.196", "O 1.441 -1.567 0.040", "O 2.802 -0.529 -2.076", "O 0.610 0.857 -2.459", "H -2.784 -2.678 1.071", "H -1.751 -1.538 1.989", "H -1.017 -2.670 0.839", "H -2.396 1.703 -0.519", "H -3.946 0.833 -0.547", "H -3.083 1.051 0.992", "H -0.104 0.140 -2.179", "H 1.931 2.069 2.308", "H 0.617 3.366 -0.322", "H -1.672 2.661 1.730", "H 2.036 -1.530 0.854", "H -1.497 -1.298 -2.479", "H 2.445 -0.207 2.236", "H 2.541 -1.563 2.992", "H 0.611 -0.789 0.230", "H 1.985 -1.247 -0.726", "H 3.046 -1.131 -2.798", "H 3.612 -0.039 -1.856", "H 0.576 1.567 -1.745", "H 1.504 0.394 -2.376"]}, "run_times": ["search by a learned potential (OrbMol-v2) plus a model of solvation, 3 runs (34 atoms): 665 to 1,157 s each on 32 vCPUs (AMD EPYC, Intel Xeon).", "convergence of saddles, with the descents to their ends, by B3LYP-D4 in C-PCM water, in PySCF, 30 runs (34 atoms): 179 to 3,136 s each on 16 vCPUs (AMD EPYC, Intel Xeon).", "relaxation of the lowest candidates by B3LYP-D4 in C-PCM water, in PySCF, 8 runs (34 atoms): 131 to 2,214 s each on 16 vCPUs (AMD EPYC, Intel Xeon).", "vibrations by B3LYP-D4 in C-PCM water, in PySCF, 7 runs (34 atoms): 853 to 3,226 s each on 32 vCPUs (AMD EPYC, Intel Xeon).", "def2-TZVPD single points in PySCF, in four functionals in SMD water, and in ωB97M-V also in C-PCM and a vacuum, 12 runs (34 atoms): 853 to 1,361 s each on 8 vCPUs (AMD EPYC, Intel Xeon).", "search by a learned potential (OrbMol-v2) plus a model of solvation, 5 runs (12 to 34 atoms): 17 to 1,190 s each on 16 vCPUs (AMD EPYC, Intel Xeon).", "relaxed scan of a bond by B3LYP-D4 in C-PCM water, in PySCF (34 atoms): 420 s on 16 vCPUs (AMD EPYC).", "relaxation of the lowest candidates by B3LYP-D4 in C-PCM water, in PySCF (19 atoms): 268 s on 8 vCPUs (AMD EPYC).", "vibrations by B3LYP-D4 in C-PCM water, in PySCF (19 atoms): 309 s on 16 vCPUs (Intel Xeon).", "relaxation of the lowest candidates by B3LYP-D4 in C-PCM water, in PySCF, 8 runs (2 to 15 atoms): 12 to 165 s each on 4 vCPUs (AMD EPYC, Intel Xeon).", "vibrations by B3LYP-D4 in C-PCM water, in PySCF, 4 runs (2 to 15 atoms): 7 to 311 s each on 4 vCPUs (AMD EPYC).", "search by a learned potential (OrbMol-v2) plus a model of solvation, 2 runs (2 to 9 atoms): 11 to 208 s each on 4 vCPUs (AMD EPYC).", "def2-TZVPD single points in PySCF, in four functionals in SMD water, and in ωB97M-V also in C-PCM and a vacuum, 5 runs (2 to 19 atoms): 11 to 673 s each on 4 vCPUs (AMD EPYC, Intel Xeon)."]}